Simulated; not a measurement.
{"formula": "HfRhZn2", "space_group": "Pmmn", "property": "orbital make-up of the electronic states", "method": {"name": "r²SCAN, with Löwdin's projections of the states", "program": "our DFT code", "known_error": "In our tests on 61 crystals, our DFT code and VASP agreed within 0.05 eV on a centre and 1 point on a share nine times in ten, but another choice of orbitals often changes a share by 10 to 60% of itself, and typically moves a centre by 0.1 eV, or by 0.3 for an early metal's d and 0.7 for a metal's p."}, "notes": ["Our DFT code projects the states on free atoms' orbitals, made orthogonal by Löwdin's method, and our own script averages over energy, so counts and shares are approximate.", "A shell's centre is the mean energy of the middle 80% of its filled states, over all its element's atoms, and its marks are the means around their 10% and 90% points. Its count includes its share of the bonds, so a formally empty shell has one too.", "In our tests against measurement (in arXiv:1505.05245 and arXiv:2007.11150), r²SCAN put the d states of Zn and Cd 1.6 to 3.2 eV too high.", "Energies are from the Fermi level, and states are counted down to −12 eV, or −17 for Hf 5d and Zn 3d. A shell may have gaps between its marks, so its centre is a mean and needn't be a level. Weight in a distant band can pull a mark far out, and the centre too.", "Densities of states are of both spins, and are converged to about 5%, except beside narrow peaks and in dips. Those at the Fermi level are averaged over about 0.1 eV, so beside a steep edge they take in its tail.", "The rest of the states lies in shells that aren't named, such as most elements' outer s, or in no orbital, as between the atoms. Most metals' empty p shells aren't projected on, so their neighbours' counts and shares take in part of that weight.", "These states are calculated without spin–orbit coupling, which would split Hf 5d."], "values": {"filled_shells": {"Hf 5d": {"electrons_per_atom": 3.5, "centre_eV": -2.65, "lower_mark_eV": -6.2, "upper_mark_eV": -0.4}, "Rh 4d": {"electrons_per_atom": 8.5, "centre_eV": -2.78, "lower_mark_eV": -4.5, "upper_mark_eV": -1.3}, "Zn 3d": {"electrons_per_atom": 9.9, "centre_eV": -7.57, "lower_mark_eV": -7.9, "upper_mark_eV": -7.1}}, "states_at_the_fermi_level_per_eV_per_atom": 0.35, "mean_states_per_eV_per_atom_in_ranges_from_the_fermi_level": {"−1.5 to 0 eV": 0.53, "−0.3 to 0 eV": 0.48, "0 to 0.3 eV": 0.29, "0 to 1.5 eV": 0.37}, "shares_at_the_fermi_level_percent": {"Hf 5d": 49, "Rh 4d": 21, "Zn 3d": 1, "the rest": 29}, "states_at_the_fermi_level_per_eV_per_atom_of_its_element": {"Hf 5d": 0.69, "Rh 4d": 0.29, "Zn 3d": 0.01}}, "structure": {"origin_choice": 2, "cell": {"a": 4.509, "b": 5.666, "c": 4.815}, "sites": [["Hf", "2a", 0.25, 0.25, 0.1293], ["Rh", "2b", 0.25, 0.75, 0.1759], ["Zn", "4e", 0.25, 0.5105, 0.6466]], "relaxed_in": "r²SCAN", "starting_structure": "a calculated one from the Alexandria database"}, "ground_state": {"method": "r²SCAN", "program": "our DFT code", "energy_above_hull_meV_per_atom": 46, "magnetic_order": "none"}, "notes_on_the_results": {"notes": ["Within 1.5 eV of the Fermi level the density of states, per eV and atom and averaged over about 0.1 eV, is highest (0.96) at +1.45 eV. Within 1.5 eV of the Fermi level it is lowest (0.17) at +0.80 eV."]}, "run_times": {"this_property": ["Our DFT code, r²SCAN single point with density of states (8 atoms, 448 k-points, 2,520-point k-mesh for the density of states): 28 s on 16 vCPUs (AMD EPYC)."]}}